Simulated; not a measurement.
{"formula": "Cu2S", "space_group": "Pnma", "property": "orbital make-up of the electronic states", "method": {"name": "r²SCAN, with Löwdin's projections of the states", "program": "our DFT code", "known_error": "In our tests on 61 crystals, our DFT code and VASP agreed within 0.05 eV on a centre and 1 point on a share nine times in ten, but another choice of orbitals often changes a share by 10 to 60% of itself, and typically moves a centre by 0.1 eV, or by 0.3 for an early metal's d and 0.7 for a metal's p."}, "notes": ["Our DFT code projects the states on free atoms' orbitals, made orthogonal by Löwdin's method, and our own script averages over energy, so counts and shares are approximate.", "A shell's centre is the mean energy of the middle 80% of its filled states, over all its element's atoms, and its marks are the means around their 10% and 90% points. Its count includes its share of the bonds, so a formally empty shell has one too.", "Energies are from the valence-band top, and states are counted down to −12 eV, or −17 for S 3p. A shell may have gaps between its marks, so its centre is a mean and needn't be a level. Weight in a distant band can pull a mark far out, and the centre too.", "The shares of the highest filled and the lowest empty state are means over any states that are degenerate with them. Those within 0.3 eV can differ, since a flatter band nearby can outweigh that state.", "The remaining notes are on the crystal's structure and ground state.", "r²SCAN puts Cu's and Ag's filled d levels too high, so such a compound's gap is typically 0.6 to 1.1 eV too narrow, and can close."], "caution": "Some of these results are doubtful; see the notes after them.", "structure": {"cell": {"a": 7.032, "b": 3.992, "c": 6.472}, "sites": [["Cu", "4c", 0.0327, 0.25, 0.137], ["Cu", "4c", 0.2146, 0.25, 0.7759], ["S", "4c", 0.2221, 0.25, 0.42]], "relaxed_in": "r²SCAN", "starting_structure": "a calculated one from the Open Quantum Materials Database"}, "values": {"filled_shells": {"Cu 3d": {"electrons_per_atom": 9.8, "centre_eV": -2.71, "lower_mark_eV": -4.3, "upper_mark_eV": -1.5}, "S 3p": {"electrons_per_atom": 4.9, "centre_eV": -4.82, "lower_mark_eV": -6.9, "upper_mark_eV": -1.0}}, "shares_within_0.3_eV_of_the_valence_band_top_percent": {"Cu 3d": 51, "S 3p": 44, "the rest": 5}, "shares_within_0.3_eV_of_the_conduction_band_bottom_percent": {"Cu 3d": 9, "S 3p": 8, "the rest": 83}, "shares_of_the_highest_filled_state_percent": {"Cu 3d": 51, "S 3p": 46, "the rest": 2}, "shares_of_the_lowest_empty_state_percent": {"Cu 3d": 6, "S 3p": 4, "the rest": 89}}, "ground_state": {"method": "r²SCAN", "program": "our DFT code", "energy_above_hull_meV_per_atom": 31, "magnetic_order": "none"}, "notes_on_the_results": {"notes": ["The rest of the states lies in shells that aren't named, such as most elements' outer s, or in no orbital, as between the atoms. At the conduction-band bottom it is so large that the named shells are a poor description. Most metals' empty p shells aren't projected on, so their neighbours' counts and shares take in part of that weight.", "The remaining notes are on the crystal's structure and ground state.", "Another structure of this formula, one from the Materials Project in space group P2_1/c, lies 12 meV per atom below the crystal.", "Another structure of this formula, one from the Materials Project in space group P4_32_12, lies 6 meV per atom below the crystal."]}, "run_times": {"this_property": ["Our DFT code, r²SCAN single point with density of states (12 atoms, 160 k-points, 1,008-point k-mesh for the density of states): 22 s on 16 vCPUs (AMD EPYC)."]}}